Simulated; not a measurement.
{"formula": "TiMnCoGa", "space_group": "Pmmm", "property": "electric field gradients and quadrupole couplings", "method": {"name": "r²SCAN", "program": "dft", "known_error": "In our tests on 74 crystals, none a known magnet or with a U, 83 quadrupole couplings lay typically 10% from the measured ones, but small ones can be far off, and in four salts with nearly degenerate d orbitals Fe's Mössbauer splittings were mostly 1.6 to 3 times too large."}, "notes": ["The gradients are for atoms at rest. Vzz is the tensor's principal value of largest size. A coupling is the size of eQVzz/h, for the isotope's tabulated quadrupole moment Q (Stone, IAEA, INDC(NDS)-0833, 2021).", "The gradients are those of the magnetic state, whose order, uneven filling of the orbitals or slight distortion can give a site a gradient or an asymmetry that the structure's symmetry forbids. Where it makes a site's atoms differ, the largest is given. An NQR line leaves out the hyperfine field of that order, which would split it.", "The remaining notes are on the crystal's structure and ground state.", "r²SCAN puts the magnetic metals Cr, Fe and Co too low in energy beside many of their compounds, so one that has been made can seem unstable, most of all where that element is among its competing phases.", "r²SCAN can give a metal moments that are too large, or that the real one lacks, and can choose the wrong order."], "caution": "Some of these results are doubtful; see the notes after them.", "structure": {"cell": {"a": 3.28, "b": 4.035, "c": 3.966}, "sites": [["Ti", "1a", 0, 0, 0], ["Mn", "1f", 0.5, 0.5, 0], ["Co", "1d", 0.5, 0, 0.5], ["Ga", "1g", 0, 0.5, 0.5]], "relaxed_in": "r²SCAN", "starting_structure": "a calculated one from the Alexandria database"}, "values": {"sites": {"Ti": {"Vzz_1e21_V_per_m2": -1.09, "asymmetry": 0.07, "isotope": "49Ti", "quadrupole_coupling_size_MHz": 6.5, "highest_NQR_line_MHz": 1.39}, "Mn": {"Vzz_1e21_V_per_m2": 2.55, "asymmetry": 0.59, "isotope": "55Mn", "quadrupole_coupling_size_MHz": 20.3, "highest_NQR_line_MHz": 5.76}, "Co": {"Vzz_1e21_V_per_m2": 3.44, "asymmetry": 0.5, "isotope": "59Co", "quadrupole_coupling_size_MHz": 35.0, "highest_NQR_line_MHz": 7.3}, "Ga": {"Vzz_1e21_V_per_m2": 5.83, "asymmetry": 0.4, "Vzz_axis": "along a", "isotope": "69Ga", "quadrupole_coupling_size_MHz": 24.1, "highest_NQR_line_MHz": 12.4}}}, "ground_state": {"method": "r²SCAN", "program": "dft", "energy_above_hull_meV_per_atom": 114, "magnetic_order": "antiferromagnetic"}, "notes_on_the_results": {"notes": ["By Löwdin's projections, Ga's p orbital along the axis of Vzz holds 0.84 electrons, and the two across it 1.03 each on average. These counts move charge from anions to cations, so they compare only between sites with like neighbours, and to about 0.03 electron. In our tests an imbalance of under 0.2 electron followed the gradient poorly.", "At Ti, Mn and Co, a coarser mesh of k-points may change the gradient by up to a quarter, or by 0.04 × 10²¹ V/m² where it is small."]}, "run_times": {"this_property": ["r²SCAN single point with electric field gradients, 2 runs (8 atoms, spin-polarised): 36 s (1,694 k-points) and 88 s (3,780 k-points) on 16 vCPUs (Intel Xeon).", "r²SCAN single point (8 atoms, 810 k-points, spin-polarised): 28 s on 16 vCPUs (Intel Xeon).", "Together these used 41 vCPU-minutes."]}}